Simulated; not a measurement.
{"formula": "KBeScS3", "space_group": "Cmcm", "property": "spin–orbit splittings at the band edges", "method": {"name": "r²SCAN with spin–orbit coupling", "program": "dft", "known_error": "In our tests on 11 semiconductors with no atom heavier than tellurium, r²SCAN's split-off energies were typically 5% under the measured ones (in Carrier and Wei, arXiv:cond-mat/0403409), while its gaps are usually too narrow, and its spin splittings have had only one test against measurement (Sakano et al., arXiv:1205.3005)."}, "notes": ["The bands, and so the gap, were made self-consistent with spin–orbit coupling, with no atom moved.", "The crystal has an inversion, which with time reversal keeps every level twofold, so no band's spins are split.", "Coordinates of k are in the reciprocal axes of the conventional cell.", "The remaining notes are on the crystal's structure and ground state.", "The gap in r²SCAN is typically 20 to 30% too narrow, by our tests."], "values": {"r²SCAN_gap_without_the_coupling_eV": 2.4, "r²SCAN_gap_with_the_coupling_eV": 2.39, "valence_top_at": "Γ", "conduction_bottom_at": "zone-boundary point k = (0, 1, 0)", "valence_spin_splitting_meV": 0, "valence_spin_splitting_coefficient_α_eV_Å": 0, "conduction_spin_splitting_meV": 0, "conduction_spin_splitting_coefficient_α_eV_Å": 0}, "structure": {"cell": {"a": 3.691, "b": 14.04, "c": 9.877}, "sites": [["K", "4c", 0, 0.2588, 0.25], ["Be", "4c", 0, 0.5376, 0.25], ["Sc", "4a", 0, 0, 0], ["S", "4c", 0, 0.9464, 0.25], ["S", "8f", 0, 0.3834, 0.5715]], "relaxed_in": "r²SCAN", "starting_structure": "a calculated one from the Open Quantum Materials Database"}, "ground_state": {"method": "r²SCAN", "program": "dft", "energy_above_hull_meV_per_atom": 11, "magnetic_order": "none"}, "notes_on_the_results": {"notes": ["Without the coupling, neither edge is a threefold level that lies clear of the other bands, so no split-off energy is given."]}, "run_times": {"this_property": ["r²SCAN+SOC single point with band energies (12 atoms, 48 k-points, with a search for the band edges over many further k-points): 18 s on 16 vCPUs (Intel Xeon)."]}}